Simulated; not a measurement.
{"formula": "Ra2BiIrO6", "space_group": "Fm-3m", "property": "Mössbauer parameters", "of": {"nucleus": "193Ir"}, "method": {"name": "r²SCAN", "program": "dft", "known_error": "These runs use the DFT code's usual PAW data, as the ground state did."}, "notes": ["The parameters are for atoms at rest. Velocities are for the γ ray of 73 keV.", "The hyperfine field rests on the calculated magnetic order, leaves out its orbital and dipolar parts, which can be as large, and isn't given as a value. It has hardly been tested at this nucleus, and may be several times off.", "The isomer shift is against Ir metal, from the density at the nucleus by a straight line that is fitted to the measured shifts of 7 sites. So few sites make the known error itself unsure, and five of them are complex ions, which we calculated in salts of our own choice.", "The values leave out spin–orbit coupling.", "The remaining notes are on the crystal's structure and ground state.", "Nearly all the compounds of Ra from which the hull is built are copies of like elements' compounds, so a missing competing phase is likelier than usual.", "Without a U, r²SCAN can turn an insulating oxide or halide with moments into a metal.", "The magnetic orders were compared without spin–orbit coupling, which is strong on Ir, and can change which is lowest.", "r²SCAN can give a metal moments that are too large, or that the real one lacks, and can choose the wrong order."], "structure": {"cell": {"a": 8.576}, "sites": [["Ra", "8c", 0.25, 0.25, 0.25], ["Bi", "4a", 0, 0, 0], ["Ir", "4b", 0.5, 0.5, 0.5], ["O", "24e", 0.2689, 0, 0]], "relaxed_in": "r²SCAN", "starting_structure": "a guess, made by putting other elements into another crystal's structure, with its cell estimated from like compounds, by learned potentials and a fit to DFT's volumes"}, "values": {"sites": {"Ir": {"isomer_shift_mm_per_s": -0.33, "quadrupole_splitting_mm_per_s": 0, "contact_hyperfine_field_T": null}}}, "ground_state": {"method": "r²SCAN", "program": "dft", "energy_above_hull_meV_per_atom": 16, "magnetic_order": "ferromagnetic"}, "notes_on_the_results": {"notes": ["At Ir the calculation gives a contact hyperfine field of −56.4 T, counted as positive along the crystal's net spin moment.", "By Löwdin's projections in the DFT code, Ir's d orbitals hold 6.79 electrons. These counts move charge from anions to cations, so they compare only between sites with like neighbours, and to about 0.03 electron.", "The remaining notes are on the crystal's structure and ground state.", "The crystal's relaxation began in space group P-1 with 10 atoms in the primitive cell, and ended within 0.03 Å of the higher symmetry of space group Fm-3m."]}, "run_times": {"this_property": ["r²SCAN single point with electric field gradients (10 atoms, 14×14×14 k-mesh, spin-polarised): 6.9 min on 16 vCPUs (Intel Xeon).", "r²SCAN single point with electric field gradients on a coarser k-mesh as a check (10 atoms, 11×11×11 k-mesh, spin-polarised): 3.0 min on 16 vCPUs (Intel Xeon).", "r²SCAN single point (10 atoms, 8×8×8 k-mesh, spin-polarised): 1.9 min on 16 vCPUs (Intel Xeon).", "Together these used 3.1 vCPU-hours."]}}